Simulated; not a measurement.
{"step": "Mo(NH3)F2* → Mo(NH2)(HF)F*", "face": "β-Mo₂N(001)", "about": "Part of a network of reactions for the thermal atomic layer deposition of Mo2N on itself. The slab was cut from the crystal at rev-vdW-DF2's lattice (a = 4.244, c = 7.987 Å), and is 10.3 Å thick, with its lowest 67% of atoms held and Mo and N outermost. In rev-vdW-DF2 it had the lowest surface energy of 12 endings with the film's own formula, of 8 low-index faces that aren't polar, each in its smallest cell. In rev-vdW-DF2's tests of this slab with Cl, CO and an adatom, a finer k-mesh than the energies' moved an energy of adsorption by up to 0.03 eV (1.3%), a wider cell (where the site was the same) by 0.01 eV (0.4%), and more held layers by 0.01 eV (0.6%), where the percentages are of those energies' mean size. In rev-vdW-DF2 3.5% of the bulk crystal's phonon modes are imaginary, down to 125i cm⁻¹, so it may distort, though this slab didn't. By that functional's static energies this ending would take up more N wherever the film is stable, so a lone fragment here binds to a face that would probably be partly covered. Vibrations are taken on a rigid slab, so by the reduced mass the stretch of a bond to one of its N, other than H's, can be a quarter or more too low. The film is taken to be this form of the crystal, though it may grow in another, or be amorphous.", "method": "Plane-wave PAW DFT in our DFT code. rev-vdW-DF2 made the structures and vibrations, from starts that learned potentials proposed, and r²SCAN+rVV10, optB88-vdW and RPBE are single points on those structures. optB88-vdW is close kin to rev-vdW-DF2, so their agreement shows little, and RPBE has no dispersion, so it binds large fragments too weakly. A star marks what is adsorbed. Each fragment is alone in its cell on a clean face, where a film that grows is crowded and rough. Energies are electronic, with no zero-point energy unless they say so. The slab is Mo72N36, with its lowest 72 atoms held, in a cell of 1.08 nm² by 27.5 Å, with a dipole correction. Its k-mesh is 2×2 shifted for structures and 3×3 shifted for energies, which are extrapolated from a Gaussian smearing of 0.2 eV. Each energy had a search for lower electronic states. rev-vdW-DF2's also tested for a magnet, and the other methods have spin only where it found one. Wavenumbers are with the slab held still, so by the reduced mass the stretch of a bond to one of its atoms is too low, by up to about half where that atom is much the lighter. Reactants and products are each at their lowest found, and apart, from runs that aren't among those timed here. Atoms count as bonded within 1.22 times the sum of their covalent radii plus 0.1 Å, and hollows of different stacking aren't told apart.", "search": "The learned potential PET-MAD began 36 scans and 80 guesses with the bonds half made, and refined the lowest, which it also tried at 24 other places. Another learned potential climbed from 32 copies of the lowest tops. DFT tried 2 of the lowest paths, and a lower one may exist. Moves between sites and conformers are taken to be faster than the step. One calculator jumped between all these structures, which is the likely cause of any warning on its trajectory's energy.", "known_errors": ["Against 15 barriers of small molecules on Ru, Rh, Ir and NiAl, derived from measurements (three are those of functionals that match molecular beams, one of them RPBE), the mean absolute error was 0.41 eV (46% of the mean size) in rev-vdW-DF2, 0.50 (55%) in r²SCAN+rVV10, 0.35 (39%) in optB88-vdW and 0.16 (18%) in RPBE. On average rev-vdW-DF2 put the 7 from the gas 0.56 eV (77%) too low, the 5 splittings on the surface 0.29 eV (31%) too low and the 3 recombinations 0.28 eV (22%) too high. In rev-vdW-DF2, 29 differences between them of over 0.2 eV (0.87 on average) were 58% off, and 86% had the right sign. So rev-vdW-DF2 missed our pass mark (0.2 eV and 25%, with differences under 50% off and 85% right in sign). RPBE met it. Trends between faces are barely tested. No measured case had a halogen, a precursor or a large ligand, or was on Mo or a silicide.", "In all 26 whole reactions that were checked against tabulated enthalpies (of metal halides, carbonyls and RuO₄), all four methods put the way from the gaseous precursor to the film too far uphill, by a mean 1.6 to 1.9 eV a molecule (47% to 57% of the mean size). Their spread doesn't show this error, and how it's shared among the steps is unknown.", "A random 162 steps were searched again on PET-MAD alone, about three times as hard and from another seed. In rev-vdW-DF2 its top was over 0.1 eV lower (about 14% of a typical barrier) in 24, and that much higher in 11. Only 10 of the lower ones were converged saddles that lead to the products, and those were at most 0.5 eV lower.", "As a test of the program alone, VASP made r²SCAN+rVV10 single points on the same structures for 1099 steps of smaller fragments without spin. Its barriers differed from our DFT code's by a mean 0.004 eV (0.6% of their mean size), and by at most 0.03."], "outcome": "The top is a saddle that was converged on DFT's forces, with a negative curvature along its mode. DFT relaxations from its two sides gave the structures before and after it. Those could stop at 0.05 eV/Å, so either may be a shelf and no true minimum.", "top_above_the_reactants_eV": {"rev-vdW-DF2": 1.03, "r²SCAN+rVV10": 1.13, "optB88-vdW": 1.1, "RPBE": 1.09, "range": "0.10 eV, 9% of their mean size (0.10 eV without RPBE)"}, "reaction_energy_eV": {"rev-vdW-DF2": 0.9, "r²SCAN+rVV10": 1.01, "optB88-vdW": 0.95, "RPBE": 0.94, "range": "0.11 eV, 12% of their mean size (0.11 eV without RPBE)", "signs": "agree"}, "rates": {"about": "By transition-state theory, at kT/h over the highest in free energy of the top and the two sides, with no tunnelling, diffusion or count of equivalent paths. Where two fragments meet, a constant is per site, and is to be multiplied by both coverages. The adsorbate's atoms vibrate harmonically on a rigid slab, with imaginary modes and those under 50 cm⁻¹ raised to that, which understates the entropy of what is loosely bound.", "°C": [200, 300, 400], "forward": {"rev-vdW-DF2_zero_point_change_to_the_top_eV": -0.12, "rev-vdW-DF2_prefactor_over_the_top_at_300_°C_per_s": "1.1e+12", "log10_rate_constant_per_s": {"rev-vdW-DF2": [2.3, 4.0, 5.2], "r²SCAN+rVV10": [1.3, 3.2, 4.5], "optB88-vdW": [1.6, 3.4, 4.7], "RPBE": [1.7, 3.5, 4.7], "range": [1.0, 0.8, 0.7], "range_without_RPBE": [1.0, 0.8, 0.7]}}, "backward": {"rev-vdW-DF2_zero_point_change_to_the_top_eV": -0.02, "rev-vdW-DF2_prefactor_over_the_top_at_300_°C_per_s": "1.5e+12", "log10_rate_constant_per_s": {"rev-vdW-DF2": [11.1, 11.2, 11.3], "r²SCAN+rVV10": [11.3, 11.4, 11.5], "optB88-vdW": [10.9, 11.1, 11.2], "RPBE": [10.8, 11.0, 11.2], "range": [0.5, 0.4, 0.3], "range_without_RPBE": [0.4, 0.3, 0.3]}}}, "in_rev-vdW-DF2": {"apart": {"Mo(NH3)F2*": "Mo to 4 Mo; F to 1 Mo (×2)", "Mo(NH2)(HF)F*": "Mo to 4 Mo; F to 1 Mo; N to 1 Mo"}, "along_the_path": {"before": {"eV_against_the_top_on_the_structures_mesh": -0.39, "parting_N4–H7_Å": 1.03, "forming_F3–H7_Å": 2.08, "bonded": "Mo to 4 Mo; F to 1 Mo; N to 1 Mo"}, "top": {"eV_against_the_top_on_the_structures_mesh": 0.0, "parting_N4–H7_Å": 1.45, "forming_F3–H7_Å": 1.08, "bonded": "Mo to 4 Mo; F to 1 Mo; N to 1 Mo"}, "after": {"eV_against_the_top_on_the_structures_mesh": -0.01, "parting_N4–H7_Å": 1.68, "forming_F3–H7_Å": 1.0, "bonded": "Mo to 4 Mo; F to 1 Mo; N to 1 Mo"}}, "at_the_top": {"bonds_to_the_slab_Å": {"Mo1–Mo(s)": [2.31, 2.74, 2.77, 2.96], "F2–Mo(s)": [2.12], "N4–Mo(s)": [2.28]}, "own_bonds_Å": {"Mo1–F2": 2.04, "Mo1–F3": 2.24, "Mo1–N4": 2.18, "N4–H5": 1.03, "N4–H6": 1.03, "Mo1–H7": 2.14, "F3–H7": 1.08}, "bader_charge_e": -0.48, "bader_charges_e": {"Mo1": 0.8, "F2": -0.69, "F3": -0.71, "N4": -1.23, "H5": 0.37, "H6": 0.36, "H7": 0.61}, "work_function_eV": {"clean": 4.15, "with_it": 4.27}, "d_band_centre_of_the_bonded_atoms_when_clean_eV": -0.3, "largest_move_of_a_slab_atom_Å": 0.3, "wavenumbers_cm-1": "279i 64 104 130 152 185 205 220 315 354 462 482 545 693 734 947 1178 1482 1839 3272 3379", "structure_Å": "Mo1 0.00 0.00 1.54; F2 -1.28 1.55 1.87; F3 -0.04 -0.59 3.70; N4 1.59 -1.41 2.05; H5 2.53 -1.13 2.35; H6 1.52 -2.43 2.11; H7 0.78 -1.09 3.21; Mo(s) 1.68 1.64 -0.26; Mo(s) -1.16 -1.18 -0.08; Mo(s) -1.21 1.75 -0.24; Mo(s) 1.73 -1.21 -0.22"}}, "run_times": ["a search for a fragment's poses with the learned potential PET-MAD (115 atoms): 859 s on 16 vCPUs (AMD EPYC).", "a search for a step's saddles with the learned potential PET-MAD (115 atoms): 6,684 s on 16 vCPUs (Intel Xeon).", "rev-vdW-DF2 search for a saddle and its ends in our DFT code, with the learned potential PET-MAD choosing the steps, 2 runs (115 atoms): 1,208 to 5,110 s each on 16 vCPUs (Intel Xeon).", "rev-vdW-DF2 relaxation of a slab in our DFT code (108 atoms): 56 s on 16 vCPUs (AMD EPYC).", "rev-vdW-DF2 single point on a slab in our DFT code, with a search for lower electronic states, 3 runs (108 to 115 atoms): 31 to 1,487 s each on 16 vCPUs (AMD EPYC, Intel Xeon).", "r²SCAN+rVV10 single point on a slab in our DFT code, with a search for lower electronic states, 2 runs (108 to 115 atoms): 227 to 813 s each on 16 vCPUs (AMD EPYC, Intel Xeon).", "optB88-vdW single point on a slab in our DFT code, with a search for lower electronic states, 2 runs (108 to 115 atoms): 77 to 95 s each on 16 vCPUs (AMD EPYC, Intel Xeon).", "RPBE single point on a slab in our DFT code, with a search for lower electronic states, 2 runs (108 to 115 atoms): 60 to 122 s each on 16 vCPUs (AMD EPYC, Intel Xeon).", "searches for saddles and their ends with a learned potential, and not DFT (115 atoms): 24 s on one shared H100.", "rev-vdW-DF2 force constants of an adsorbate by finite differences in our DFT code, 2 runs (115 atoms): 679 to 1,196 s each on 16 vCPUs (AMD EPYC, Intel Xeon)."]}